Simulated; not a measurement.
{"material": "amorphous Y₀.₈Si₀.₂O₁.₆ on monolayer WS₂", "family": "amorphous insulators on monolayer channels", "design": {"channel": "WS2", "host": "Y", "guest": "Si", "share": 0.2, "nitrogen": 0}, "what": "one periodic stack of amorphous Y₀.₈Si₀.₂O₁.₆ and monolayer WS₂, with two interfaces", "formula": "W12Y36H8O76S24Si9", "method": "A stack is periodic, with one perfect trigonal prismatic sheet of 12 formula units between the two faces of a film of the insulator. The film was melted and quenched alone by the learned potential PET-MAD, with every mass set to 25 u, and four hydrogens on each face, which extra anions balance (two H₂O in an oxide). Restraints kept it within 21 Å, the anions apart, and each hydrogen on an anion near its face. That potential, with D3's dispersion, laid the sheet on the film and set the stack's height. Then r²SCAN+rVV10 relaxed its atoms for up to about eight steps at Γ, and r²SCAN at one other k-point lined up the sheet and the film's middle by the potentials at their atoms. The insulator's edges are medians over 6 cells of the glass alone, which PET-MAD quenched and r²SCAN relaxed. They are from PBE0 with 1/ε∞ of exact exchange, in one snapshot of PET-MAD's zero-point and 300 K vibrations. The sheet is cut from the 2H crystal, as r²SCAN+rVV10 relaxes that. Its edges are the free sheet's in HSE06, each moved as spin–orbit coupling moves r²SCAN's. The code is our DFT code, but for the crystal, the spin–orbit shifts and the glass's ε∞, which are VASP's.", "check_against_measurements": {"summary": "This method failed its check, against 20 barriers for holes by photoemission on MoS₂ and WS₂ of one or more layers. A change of insulator was 1.31 eV off (root mean square), where 0.5 was allowed and predicting no change gives 1.28. The values were 1.0 eV off, and the worst, one each of TiO₂ and ZnO, 2.5 eV. Three changes of channel on silica were 0.95 eV off, against 0.57. Six conduction edges by internal photoemission were from 0.4 eV too low to 1.4 eV too high. These figures are from before hydrogen was tethered to the anions in the melt. The channel's gap, which the barrier for electrons subtracts, is unchecked, as are the density, the permittivity and the bonds.", "properties": {}}, "caveats": ["The barriers rest on the dipoles of the film's faces, which the potential and the assumed amount of hydrogen set, and the standard errors leave that out. The potential feels no long-range field, and nothing keeps a film unpolarised. So a stack's barriers are for the film's middle, between faces whose own can differ by 2 eV. An insulator that is grown on a sheet may meet it quite differently, and its screening of the sheet's gap isn't included.", "A stack has a gap if r²SCAN gives it over 0.3 eV at its one k-point. The others are averaged in, and the mean is unsound if they are the majority.", "By our own rule, a cell is partly crystallised if its cations' strongest Bragg peak is over half a perfect crystal's. Glassy ones have 0.15 to 0.4 of it, and some lie between.", "The hybrid's gaps of these glasses can miss those of real films by about 2 eV either way. Silica's is 9.9 eV against a measured 8.9 (Afanas'ev and Stesmans, 2000).", "The quick quench leaves defects in some films, such as molecules of water, or silicon with under four anions."], "against_photoemission": "This very pair wasn't compared. In the check's Y₂O₃ on monolayer WS₂, the barrier for holes is 1.40 eV below one group's measured value. This design may miss by another amount.", "this_stack": {"electron_barrier_ev": 3.173, "hole_barrier_ev": 1.007, "r2scan_gap_at_one_k_point_ev": 1.836}, "mean_of_all_stacks": {"electron_barrier_ev": 3.107, "hole_barrier_ev": 1.074, "percent_with_a_gap": 100.0}, "partly_crystallised": false, "strongest_bragg_peak_of_the_cations": 0.382, "closest_pair_across_without_hydrogen": {"atoms": "S–O", "angstrom": 3.06}, "hydrogens_on_no_anion": 0, "quench_ps": 14.7, "structure_from_learned_potential": {"lattice_angstrom": [[10.97, 0.0, 0.0], [-5.485, 9.5, 0.0], [0.0, 0.0, 26.287]], "sites_fractional": [["W", 0.1575, 0.6611, 0.065], ["S", 0.825, 0.3286, 0.0046], ["S", 0.8252, 0.3292, 0.1231], ["W", 0.3249, 0.9967, 0.0652], ["S", 0.9928, 0.6622, 0.005], ["S", 0.9912, 0.6623, 0.1238], ["W", 0.1591, 0.1615, 0.0637], ["S", 0.8256, 0.8288, 0.0043], ["S", 0.8246, 0.8296, 0.1232], ["W", 0.325, 0.4952, 0.0639], ["S", 0.9918, 0.1625, 0.0044], ["S", 0.9921, 0.1618, 0.1222], ["W", 0.4922, 0.8287, 0.064], ["S", 0.1586, 0.4964, 0.0049], ["S", 0.1586, 0.4944, 0.1239], ["W", 0.4921, 0.3286, 0.0642], ["S", 0.1591, 0.9948, 0.0048], ["S", 0.1574, 0.9959, 0.1238], ["W", 0.6592, 0.662, 0.0637], ["S", 0.3257, 0.3289, 0.0045], ["S", 0.3249, 0.3289, 0.123], ["W", 0.8244, 0.9946, 0.0634], ["S", 0.4916, 0.6623, 0.0045], ["S", 0.4926, 0.6623, 0.1226], ["W", 0.6583, 0.1619, 0.064], ["S", 0.3241, 0.8295, 0.007], ["S", 0.3258, 0.8286, 0.124], ["W", 0.825, 0.4957, 0.0641], ["S", 0.4914, 0.1612, 0.0051], ["S", 0.4933, 0.1631, 0.1241], ["W", 0.9917, 0.8289, 0.0642], ["S", 0.6585, 0.4948, 0.0046], ["S", 0.6585, 0.4958, 0.1235], ["W", 0.992, 0.3294, 0.0639], ["S", 0.6577, 0.9953, 0.0042], ["S", 0.6577, 0.9944, 0.1226], ["Y", 0.6886, 0.1677, 0.7982], ["O", 0.4461, 0.4574, 0.538], ["Y", 0.3598, 0.2263, 0.5746], ["Y", 0.3086, 0.8397, 0.7411], ["O", 0.8425, 0.0654, 0.7962], ["O", 0.5651, 0.9718, 0.7341], ["O", 0.4517, 0.391, 0.4367], ["O", 0.1401, 0.5091, 0.4498], ["O", 0.0022, 0.1727, 0.718], ["Y", 0.1164, 0.6119, 0.5218], ["Si", 0.0362, 0.0923, 0.4168], ["O", 0.2045, 0.1118, 0.6478], ["O", 0.9746, 0.1257, 0.5762], ["O", 0.4006, 0.0115, 0.452], ["Y", 0.4666, 0.6861, 0.5501], ["Y", 0.3471, 0.1689, 0.7996], ["O", 0.6861, 0.5548, 0.4818], ["Y", 0.4888, 0.0269, 0.5262], ["O", 0.022, 0.3819, 0.6625], ["O", 0.6392, 0.8561, 0.3743], ["O", 0.5715, 0.0728, 0.3753], ["Y", 0.5266, 0.4096, 0.3041], ["Y", 0.8702, 0.7999, 0.3234], ["Y", 0.3056, 0.4906, 0.7757], ["Y", 0.9677, 0.5137, 0.7675], ["O", 0.4091, 0.4042, 0.8338], ["O", 0.4097, 0.1719, 0.3305], ["Y", 0.9642, 0.3119, 0.5847], ["O", 0.5305, 0.6031, 0.7475], ["O", 0.8736, 0.3571, 0.8349], ["O", 0.783, 0.1579, 0.3089], ["O", 0.8376, 0.7471, 0.4025], ["Si", 0.7888, 0.3123, 0.5047], ["Y", 0.839, 0.5578, 0.4159], ["O", 0.0971, 0.3173, 0.8023], ["Si", 0.8646, 0.1025, 0.2697], ["O", 0.0985, 0.9001, 0.3007], ["O", 0.4027, 0.5955, 0.2398], ["O", 0.7897, 0.544, 0.7339], ["O", 0.7909, 0.9327, 0.2751], ["O", 0.0364, 0.1963, 0.2721], ["O", 0.6347, 0.9693, 0.4665], ["O", 0.1726, 0.4862, 0.5694], ["Y", 0.6861, 0.7706, 0.4449], ["O", 0.5124, 0.2746, 0.5116], ["O", 0.3426, 0.9543, 0.8197], ["O", 0.5844, 0.968, 0.8459], ["O", 0.8807, 0.8511, 0.7075], ["O", 0.9246, 0.3411, 0.3877], ["Y", 0.5599, 0.0054, 0.649], ["O", 0.3168, 0.3001, 0.7345], ["O", 0.9163, 0.275, 0.4853], ["Si", 0.9111, 0.2439, 0.6945], ["O", 0.4534, 0.3152, 0.6527], ["O", 0.3534, 0.6372, 0.3502], ["O", 0.9969, 0.7099, 0.4891], ["Si", 0.0094, 0.1563, 0.7825], ["O", 0.075, 0.7521, 0.739], ["Y", 0.5411, 0.7603, 0.2987], ["Y", 0.5519, 0.5407, 0.6681], ["Y", 0.6369, 0.8437, 0.7825], ["O", 0.1733, 0.0761, 0.413], ["O", 0.4432, 0.0819, 0.6033], ["Y", 0.9547, 0.8335, 0.7828], ["Y", 0.2192, 0.5952, 0.6471], ["O", 0.3123, 0.7994, 0.5376], ["O", 0.4538, 0.6706, 0.4597], ["Y", 0.1709, 0.7421, 0.319], ["O", 0.1973, 0.5844, 0.7336], ["O", 0.3357, 0.7819, 0.896], ["Y", 0.7651, 0.0809, 0.3919], ["O", 0.6501, 0.6353, 0.3036], ["Y", 0.3228, 0.4847, 0.4096], ["O", 0.7477, 0.7477, 0.8156], ["Si", 0.0183, 0.3542, 0.4361], ["O", 0.0695, 0.6603, 0.6122], ["O", 0.4124, 0.8756, 0.2926], ["O", 0.7299, 0.5913, 0.6216], ["O", 0.935, 0.6204, 0.3386], ["O", 0.3936, 0.7408, 0.8048], ["O", 0.8109, 0.1471, 0.2172], ["O", 0.8799, 0.4533, 0.5379], ["O", 0.3491, 0.0849, 0.7229], ["O", 0.7201, 0.3211, 0.453], ["O", 0.3087, 0.3649, 0.3389], ["O", 0.9653, 0.0532, 0.3608], ["Y", 0.2124, 0.8937, 0.6025], ["O", 0.9069, 0.6227, 0.8275], ["Y", 0.8656, 0.4075, 0.3119], ["Y", 0.4352, 0.846, 0.4097], ["O", 0.0911, 0.068, 0.7953], ["O", 0.8351, 0.2923, 0.7346], ["Y", 0.7842, 0.0092, 0.5299], ["O", 0.3263, 0.2867, 0.2489], ["O", 0.1012, 0.2657, 0.4268], ["O", 0.0798, 0.5179, 0.2846], ["O", 0.4298, 0.6161, 0.631], ["O", 0.584, 0.9135, 0.5781], ["O", 0.3337, 0.8315, 0.6598], ["Y", 0.9169, 0.6858, 0.6697], ["O", 0.2123, 0.7888, 0.3984], ["Y", 0.1745, 0.91, 0.4584], ["Si", 0.3296, 0.201, 0.6901], ["Y", 0.6546, 0.5218, 0.7976], ["O", 0.906, 0.0101, 0.4562], ["O", 0.9832, 0.8511, 0.6062], ["Y", 0.1888, 0.1232, 0.3151], ["Y", 0.9721, 0.0174, 0.6477], ["O", 0.712, 0.7829, 0.5303], ["O", 0.8082, 0.1308, 0.6525], ["Si", 0.5265, 0.4244, 0.4926], ["Y", 0.5404, 0.0946, 0.297], ["Y", 0.2155, 0.4294, 0.2782], ["O", 0.2397, 0.0232, 0.5348], ["Y", 0.5045, 0.2159, 0.4108], ["O", 0.5724, 0.2826, 0.8037], ["O", 0.7217, 0.1863, 0.5462], ["Si", 0.4152, 0.8673, 0.845], ["O", 0.6626, 0.33, 0.2579], ["Y", 0.8343, 0.6766, 0.5497], ["O", 0.6737, 0.3938, 0.3605], ["H", 0.8593, 0.1458, 0.1868], ["H", 0.433, 0.5976, 0.2052], ["H", 0.3216, 0.2656, 0.2131], ["H", 0.6751, 0.3351, 0.2215], ["H", 0.9181, 0.5987, 0.8617], ["H", 0.9446, 0.3311, 0.8416], ["H", 0.3954, 0.4115, 0.8696], ["H", 0.3407, 0.8308, 0.9271]]}, "structure_after_r2scan": {"lattice_angstrom": [[10.97, 0.0, 0.0], [-5.485, 9.5, 0.0], [0.0, 0.0, 26.287]], "sites_fractional": [["W", 0.1592, 0.7524, 0.0575], ["S", 0.8265, 0.4201, 0.9972], ["S", 0.8262, 0.4188, 0.1168], ["W", 0.3261, 0.0871, 0.0573], ["S", 0.9929, 0.7528, 0.9976], ["S", 0.9927, 0.753, 0.1171], ["W", 0.1602, 0.253, 0.0565], ["S", 0.8262, 0.9192, 0.9972], ["S", 0.8266, 0.9207, 0.1169], ["W", 0.3267, 0.587, 0.0569], ["S", 0.9931, 0.2534, 0.9969], ["S", 0.9943, 0.2534, 0.1158], ["W", 0.4934, 0.9195, 0.0568], ["S", 0.1596, 0.5865, 0.9973], ["S", 0.16, 0.586, 0.117], ["W", 0.4934, 0.4201, 0.057], ["S", 0.1595, 0.0859, 0.9972], ["S", 0.1595, 0.087, 0.1169], ["W", 0.6599, 0.7534, 0.0573], ["S", 0.3271, 0.4205, 0.997], ["S", 0.3262, 0.4196, 0.1164], ["W", 0.8259, 0.0862, 0.0566], ["S", 0.4942, 0.753, 0.9973], ["S", 0.493, 0.7534, 0.1169], ["W", 0.6596, 0.2527, 0.0566], ["S", 0.3257, 0.9207, 0.9984], ["S", 0.3268, 0.9199, 0.1169], ["W", 0.8263, 0.5861, 0.0573], ["S", 0.4927, 0.2531, 0.9972], ["S", 0.4937, 0.2535, 0.1168], ["W", 0.993, 0.9199, 0.0572], ["S", 0.6602, 0.5869, 0.9974], ["S", 0.6595, 0.5863, 0.117], ["W", 0.9933, 0.4203, 0.0569], ["S", 0.6592, 0.0859, 0.9966], ["S", 0.6589, 0.086, 0.1162], ["Y", 0.6885, 0.1409, 0.8007], ["O", 0.4453, 0.4336, 0.5396], ["Y", 0.3589, 0.2003, 0.5755], ["Y", 0.3082, 0.812, 0.7435], ["O", 0.8442, 0.0387, 0.7984], ["O", 0.5651, 0.9452, 0.7369], ["O", 0.4537, 0.371, 0.4375], ["O", 0.1373, 0.4827, 0.452], ["O", 0.0029, 0.1473, 0.7201], ["Y", 0.1164, 0.5875, 0.5242], ["Si", 0.0358, 0.0662, 0.4183], ["O", 0.203, 0.0847, 0.6505], ["O", 0.9739, 0.1018, 0.5788], ["O", 0.3999, 0.9847, 0.4543], ["Y", 0.4668, 0.6619, 0.5522], ["Y", 0.3501, 0.1449, 0.8011], ["O", 0.6863, 0.5296, 0.4844], ["Y", 0.4887, 0.9998, 0.5285], ["O", 0.0209, 0.3581, 0.6657], ["O", 0.636, 0.8292, 0.3754], ["O", 0.5711, 0.0483, 0.3773], ["Y", 0.5247, 0.3831, 0.3088], ["Y", 0.8688, 0.7728, 0.3249], ["Y", 0.3066, 0.4654, 0.7777], ["Y", 0.9677, 0.4876, 0.7693], ["O", 0.4107, 0.379, 0.8356], ["O", 0.4077, 0.1461, 0.3332], ["Y", 0.9619, 0.2874, 0.5875], ["O", 0.5313, 0.5778, 0.7496], ["O", 0.8763, 0.332, 0.8374], ["O", 0.7816, 0.1326, 0.309], ["O", 0.8343, 0.7207, 0.4039], ["Si", 0.7889, 0.2864, 0.5066], ["Y", 0.8392, 0.5339, 0.4189], ["O", 0.0986, 0.291, 0.8043], ["Si", 0.8652, 0.0771, 0.271], ["O", 0.0967, 0.875, 0.3021], ["O", 0.3988, 0.5737, 0.239], ["O", 0.7909, 0.5179, 0.736], ["O", 0.7918, 0.9074, 0.2767], ["O", 0.0371, 0.1732, 0.274], ["O", 0.637, 0.9459, 0.4677], ["O", 0.1701, 0.4604, 0.5721], ["Y", 0.6845, 0.746, 0.4467], ["O", 0.5081, 0.2484, 0.5116], ["O", 0.3462, 0.9311, 0.822], ["O", 0.5876, 0.9431, 0.8492], ["O", 0.8782, 0.8248, 0.7102], ["O", 0.9234, 0.3131, 0.3893], ["Y", 0.5587, 0.9798, 0.6514], ["O", 0.3187, 0.2751, 0.7364], ["O", 0.9151, 0.2473, 0.4873], ["Si", 0.9109, 0.2181, 0.697], ["O", 0.4513, 0.2906, 0.6535], ["O", 0.3465, 0.6063, 0.3493], ["O", 0.9965, 0.6848, 0.4909], ["Si", 0.0109, 0.13, 0.7844], ["O", 0.0751, 0.727, 0.7408], ["Y", 0.5395, 0.7351, 0.2999], ["Y", 0.5517, 0.5163, 0.6699], ["Y", 0.6391, 0.818, 0.7847], ["O", 0.1736, 0.0511, 0.4144], ["O", 0.4428, 0.0569, 0.6051], ["Y", 0.9549, 0.8072, 0.7851], ["Y", 0.2187, 0.5711, 0.6489], ["O", 0.3136, 0.7731, 0.541], ["O", 0.4523, 0.6474, 0.4608], ["Y", 0.1692, 0.716, 0.3209], ["O", 0.1993, 0.5612, 0.7364], ["O", 0.339, 0.7695, 0.9009], ["Y", 0.7644, 0.0553, 0.3932], ["O", 0.6469, 0.6087, 0.3033], ["Y", 0.321, 0.4612, 0.4115], ["O", 0.7481, 0.7212, 0.8182], ["Si", 0.017, 0.3272, 0.4381], ["O", 0.0687, 0.6353, 0.6139], ["O", 0.4117, 0.8506, 0.2938], ["O", 0.7301, 0.5667, 0.6238], ["O", 0.9349, 0.5952, 0.3415], ["O", 0.3956, 0.7149, 0.8092], ["O", 0.8136, 0.1154, 0.2163], ["O", 0.8804, 0.4276, 0.5397], ["O", 0.3536, 0.0621, 0.7244], ["O", 0.7198, 0.2953, 0.4551], ["O", 0.3076, 0.3385, 0.3417], ["O", 0.9644, 0.0267, 0.3624], ["Y", 0.212, 0.8692, 0.605], ["O", 0.9073, 0.5962, 0.8295], ["Y", 0.8635, 0.3819, 0.3143], ["Y", 0.4349, 0.8227, 0.4116], ["O", 0.0929, 0.0417, 0.7971], ["O", 0.8343, 0.2649, 0.7376], ["Y", 0.7849, 0.9847, 0.5315], ["O", 0.3297, 0.2692, 0.2504], ["O", 0.1005, 0.2397, 0.4282], ["O", 0.0762, 0.4928, 0.2857], ["O", 0.4291, 0.5917, 0.6333], ["O", 0.5854, 0.8893, 0.5805], ["O", 0.3331, 0.8068, 0.6623], ["Y", 0.917, 0.6607, 0.6717], ["O", 0.212, 0.7635, 0.4002], ["Y", 0.1734, 0.8849, 0.4601], ["Si", 0.3303, 0.1759, 0.6916], ["Y", 0.6546, 0.4966, 0.7989], ["O", 0.907, 0.983, 0.458], ["O", 0.9824, 0.8257, 0.6088], ["Y", 0.1872, 0.0984, 0.3173], ["Y", 0.9704, 0.9914, 0.6496], ["O", 0.7112, 0.7583, 0.5322], ["O", 0.8075, 0.1051, 0.6552], ["Si", 0.5254, 0.4009, 0.4941], ["Y", 0.5378, 0.0692, 0.2994], ["Y", 0.2168, 0.4102, 0.2825], ["O", 0.2387, 0.9967, 0.5368], ["Y", 0.5027, 0.1898, 0.414], ["O", 0.5752, 0.2583, 0.8063], ["O", 0.721, 0.1609, 0.5484], ["Si", 0.4185, 0.8446, 0.8475], ["O", 0.6596, 0.3032, 0.2607], ["Y", 0.8342, 0.6528, 0.5517], ["O", 0.6738, 0.3686, 0.3632], ["H", 0.8644, 0.1124, 0.187], ["H", 0.4447, 0.5453, 0.2145], ["H", 0.3237, 0.2397, 0.2156], ["H", 0.6724, 0.3096, 0.2243], ["H", 0.9144, 0.5656, 0.8631], ["H", 0.9479, 0.3057, 0.8422], ["H", 0.3977, 0.3857, 0.8715], ["H", 0.3065, 0.8213, 0.9207]]}, "definitions": "The barrier for holes is the channel's valence edge less the insulator's, and that for electrons is the insulator's conduction edge less the channel's. By our own rule, the glass's valence edge passes over one filled level for every 20 anions, which in oxides usually puts it 0.2 to 0.7 eV under the highest, and with nitrogen can put it further. Its conduction edge passes over up to as many empty levels that are spread over fewer than ten atoms.", "run_times": ["r²SCAN and HSE06 on the channel in our DFT code, 2 runs (3 to 12 atoms): 22 to 28 s each on 16 vCPUs (AMD EPYC, Intel Xeon).", "melt, quench and vibrations of the glass with PET-MAD, 6 runs (104 atoms): 2,905 to 3,006 s each on 4 vCPUs (AMD EPYC).", "r²SCAN relaxation of the glass in our DFT code, 6 runs (104 atoms): 149 to 583 s each on 16 vCPUs (AMD EPYC, Intel Xeon).", "levels of the glass in our DFT code, once with HSE06 and twice with dielectric-dependent PBE0, 6 runs (104 atoms): 224 to 432 s each on 16 vCPUs (AMD EPYC, Intel Xeon).", "melt and quench of the film with PET-MAD, 16 runs (129 atoms): 1,151 to 1,477 s each on 4 vCPUs (AMD EPYC, Intel Xeon).", "relaxation of the sheet on the film with PET-MAD and D3, 16 runs (165 atoms): 363 to 841 s each on 4 vCPUs (AMD EPYC).", "r²SCAN+rVV10 relaxation of the stack in our DFT code, 16 runs (165 atoms): 59 to 158 s each on 16 vCPUs (AMD EPYC, Intel Xeon)."]}